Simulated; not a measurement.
{"formula": "BaCr2O7", "space_group": "C2/c", "property": "spin–orbit splittings at the band edges", "method": {"name": "r²SCAN with spin–orbit coupling", "program": "dft", "known_error": "In our tests on 11 semiconductors with no atom heavier than tellurium, r²SCAN's split-off energies were typically 5% under the measured ones (in Carrier and Wei, arXiv:cond-mat/0403409), while its gaps are usually too narrow, and its spin splittings have had only one test against measurement (Sakano et al., arXiv:1205.3005)."}, "notes": ["The bands, and so the gap, were made self-consistent with spin–orbit coupling, with no atom moved.", "The crystal has an inversion, which with time reversal keeps every level twofold, so no band's spins are split.", "Coordinates of k are in the reciprocal axes of the conventional cell.", "The remaining notes are on the crystal's structure and ground state.", "In a chromate or an alkali metal's vanadate, the gap in r²SCAN can be too wide, as four were by 15 to 23% in our tests."], "structure": {"cell": {"a": 16.26, "b": 16.597, "c": 9.522, "beta": 92.77}, "sites": [["Ba", "4e", 0, 0.0378, 0.25], ["Ba", "4e", 0, 0.4572, 0.25], ["Ba", "8f", 0.2055, 0.2557, 0.2148], ["Cr", "8f", 0.0635, 0.1908, 0.9395], ["Cr", "8f", 0.082, 0.3264, 0.5402], ["Cr", "8f", 0.1712, 0.0796, 0.5009], ["Cr", "8f", 0.1935, 0.4416, 0.9935], ["O", "8f", 0.0257, 0.2465, 0.6073], ["O", "8f", 0.0414, 0.4119, 0.5783], ["O", "8f", 0.0607, 0.1692, 0.1049], ["O", "8f", 0.0653, 0.1107, 0.8476], ["O", "8f", 0.0806, 0.3199, 0.37], ["O", "8f", 0.0961, 0.0227, 0.545], ["O", "8f", 0.1366, 0.1375, 0.3748], ["O", "8f", 0.1372, 0.4021, 0.1121], ["O", "8f", 0.1382, 0.4768, 0.8647], ["O", "8f", 0.1447, 0.245, 0.9197], ["O", "8f", 0.1742, 0.3179, 0.6052], ["O", "8f", 0.2087, 0.1291, 0.633], ["O", "8f", 0.2439, 0.1249, 0.0603], ["O", "8f", 0.2473, 0.0195, 0.4298]], "relaxed_in": "r²SCAN", "starting_structure": "a measured one from the Crystallography Open Database"}, "values": {"r²SCAN_gap_without_the_coupling_eV": 2.93, "r²SCAN_gap_with_the_coupling_eV": 2.93, "valence_top_at": "near k = (0.83, 0, 0.21)", "conduction_bottom_at": "near k = (0.67, 0, 0.42)", "valence_spin_splitting_meV": 0, "valence_spin_splitting_coefficient_α_eV_Å": 0, "conduction_spin_splitting_meV": 0, "conduction_spin_splitting_coefficient_α_eV_Å": 0}, "ground_state": {"method": "r²SCAN", "program": "dft", "energy_above_hull_meV_per_atom": 0, "magnetic_order": "none"}, "notes_on_the_results": {"notes": ["Without the coupling, neither edge is a threefold level that lies clear of the other bands, so no split-off energy is given."]}, "run_times": {"this_property": ["r²SCAN+SOC single point with band energies (80 atoms, 8 k-points, with a search for the band edges over many further k-points): 3.0 min on 16 vCPUs (AMD EPYC)."]}}